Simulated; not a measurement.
{"formula": "Rb3CaMn2F9", "space_group": "P-3m1", "property": "effective masses", "method": {"name": "r²SCAN+U without spin–orbit coupling or phonons, as the bare bands' conductivity masses, averaged over each edge's carriers at 300 K", "program": "The DFT code and BoltzTraP2 26.3.1"}, "notes": ["A carrier's mass is the harmonic mean over directions.", "The distance to the next band is the least at one k-point, among the states within 0.1 eV of the edge.", "The moments are held in their order, which a real crystal may have lost at 300 K. Another order, even of nearly the same energy, can halve or double a heavy mass.", "Values are capped at 50 mₑ. A heavier mass is only rough, and the interpolation's noise can make it far too light.", "These masses can depend strongly on the U, and with the same U two codes differed by a quarter in one of our tests. Real carriers in such a crystal may hop as small polarons, which are left out.", "The remaining notes are on the crystal's structure and ground state.", "In our tests on five chlorides and bromides, the gap in r²SCAN with a U was up to 1.5 eV too narrow. We have tested no fluoride, whose gap may be several eV too narrow.", "r²SCAN+U can choose the wrong magnetic order, or give one to a crystal that really has none."], "caution": "Some of these results are doubtful; see the notes after them.", "values": {"electron_mass_mₑ": 0.51, "electron_masses_by_direction_mₑ": {"in the ab plane": 0.5, "along c": 0.51}, "electron_density_of_states_mass_mₑ": 0.5, "effective_density_of_conduction_states_at_300_K_per_cm3": 8.9e+18, "conduction_bottom_at": "Γ", "distance_to_the_next_conduction_band_of_its_spin_eV": 1.2, "hole_mass_mₑ": "over 50", "hole_masses_by_direction_mₑ": {"in the ab plane": "over 50", "along c": "over 50"}, "hole_density_of_states_mass_mₑ": 43, "effective_density_of_valence_states_at_300_K_per_cm3": 7.1e+21, "valence_top_at": "A", "distance_to_the_next_valence_band_of_its_spin_eV": 0.0}, "structure": {"cell": {"a": 6.091, "c": 7.469}, "sites": [["Rb", "1a", 0, 0, 0], ["Rb", "2d", "1/3", "2/3", 0.3289], ["Ca", "1b", 0, 0, 0.5], ["Mn", "2d", "1/3", "2/3", 0.8385], ["F", "3e", 0.5, 0, 0], ["F", "6i", 0.1712, 0.8288, 0.6736]], "relaxed_in": "r²SCAN+U (U = 1.7 eV on Mn)", "starting_structure": "a calculated one from the Alexandria database"}, "ground_state": {"method": "r²SCAN+U", "program": "dft", "energy_above_hull_meV_per_atom": 1, "magnetic_order": "antiferromagnetic"}, "notes_on_the_results": {"notes": ["Holes, whose edge lies at A: 73 mₑ in the ab plane and 350 along c, with a harmonic mean of 99. Their density-of-states mass, with all bands and valleys, is 43.0 mₑ. Two bands of one spin meet at the edge, to within 5 meV."], "on_the_method": {"known_error": "We have no test on magnets or on bands as narrow as its holes', whose masses depend strongly on the functional and the U, and whose real carriers often hop as small polarons."}}, "run_times": {"this_property": ["r²SCAN+U single point with band energies, 5 runs (15 atoms, 144 k-points, spin-polarised): from 25 s (bands at 72 k-points) to 95 s (bands at 320 k-points) on 16 vCPUs (Intel Xeon), summing to 4.6 min.", "r²SCAN+U single point with band energies (15 atoms, 144 k-points, bands at 1 k-point, spin-polarised): 52 s on 4 vCPUs (Intel Xeon).", "BoltzTraP2, band interpolation and Boltzmann transport (15 atoms, 6 bands, 128 irreducible k-points): 4 s on 4 vCPUs (AMD EPYC).", "Together these used 78 vCPU-minutes."]}}